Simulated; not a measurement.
{"series": "dissociative adsorption, as the site changes (reaction: SiH₃CH₃(g) → SiH₃* + CH₃*; crystal: Si; face: (001)-2×1 with rebonded SB steps; cover of the other sites: H)", "what_changes": "the site", "about": "These values are gathered from the members' own records, and the series may have further members that aren't given here. A pair of members is compared in the methods that have both. The methods disagree on it if two put it in opposite orders, each by more than any stated margin, and it's otherwise too close to tell if one is within that margin. Signs are counted likewise. A percentage is null where the mean size is within the margin. Agreement between methods doesn't show that they're right.", "quantities": [{"quantity": "the barrier from the lowest earlier minimum on the surface to the saddle, in eV", "methods_and_checks": [{"for": ["at the two atoms of the upper terrace's last dimer (bare Si and bare Si)"], "about": "Plane-wave PAW DFT on slabs in the DFT code, with no zero-point terms. A learned potential proposed the structures, r²SCAN+rVV10 converged them, and any other method is a single point on those. This sort of step missed our check against measurements. Against 3 measured activation energies of hydrides' and HCl's sticking on Si(001) and Ge(001), with zero-point terms added and the lowest of our mechanisms for each, r²SCAN+rVV10 was off by 0.33 eV on average (98% of their mean size), and too low in each. On the same structures the error was 0.26 eV (77%) in HSE06-D3(BJ), 0.21 eV (62%) in rev-vdW-DF2, 0.19 eV (57%) in RPBE. An apparent activation energy of sticking is only a rough measure of the saddle's energy from the gas. RPBE has no dispersion term, so can put a state that dispersion binds, as it does a large adsorbed molecule, far too high. The methods' agreement is therefore also counted without it. A value “on a cluster” is a hybrid's on the slab, corrected to the named method on a cluster that is cut from it, and so isn't independent of that hybrid's."}, {"for": ["at two neighbouring rebonded atoms at a step's foot (bare Si and bare Si)"], "about": "Plane-wave PAW DFT on slabs in the DFT code, with no zero-point terms. A learned potential proposed the structures, r²SCAN+rVV10 converged them, and any other method is a single point on those. This sort of step missed our check against measurements. Against 3 measured activation energies of hydrides' and HCl's sticking on Si(001) and Ge(001), with zero-point terms added and the lowest of our mechanisms for each, r²SCAN+rVV10 was off by 0.33 eV on average (98% of their mean size), and too low in each. On the same structures the error was 0.26 eV (77%) in HSE06-D3(BJ), 0.21 eV (62%) in rev-vdW-DF2, 0.19 eV (57%) in RPBE. An apparent activation energy of sticking is only a rough measure of the saddle's energy from the gas. RPBE has no dispersion term, so can put a state that dispersion binds, as it does a large adsorbed molecule, far too high. The methods' agreement is therefore also counted without it."}], "members": [{"member": "at the two atoms of the upper terrace's last dimer (bare Si and bare Si)", "note": "Its own record lists a doubt. In one of its states a bare dimer is flat, and the methods disagree on what that costs.", "r²SCAN+rVV10": 1.22, "CCSD(T) on a cluster": 1.43, "HSE06-D3(BJ)": 1.25, "rev-vdW-DF2": 1.2, "RPBE": 1.23, "ωB97M-V on a cluster": 1.35}, {"member": "at two neighbouring rebonded atoms at a step's foot (bare Si and bare Si)", "r²SCAN+rVV10": 1.01, "HSE06-D3(BJ)": 0.96, "rev-vdW-DF2": 0.88, "RPBE": 0.93}], "agreement": {"margin": 0.03, "all methods but CCSD(T) on a cluster and RPBE and ωB97M-V on a cluster": {"on_each_member's_sign": {"agree": 2, "disagree": 0}, "on_each_pair's_order": {"agree": 1, "disagree": 0}}, "all methods": {"on_each_member's_sign": {"agree": 2, "disagree": 0}, "on_each_pair's_order": {"agree": 1, "disagree": 0}}, "HSE06-D3(BJ) against r²SCAN+rVV10": {"on_each_member's_sign": {"agree": 2, "disagree": 0}, "on_each_pair's_order": {"agree": 1, "disagree": 0}, "mean_difference": -0.01, "mean_absolute_difference_as_percent_of_the_mean_size": 3.6, "mean_absolute_difference_in_changes_between_members_as_percent_of_their_mean_size": 38.1}, "rev-vdW-DF2 against r²SCAN+rVV10": {"on_each_member's_sign": {"agree": 2, "disagree": 0}, "on_each_pair's_order": {"agree": 1, "disagree": 0}, "mean_difference": -0.075, "mean_absolute_difference_as_percent_of_the_mean_size": 6.7, "mean_absolute_difference_in_changes_between_members_as_percent_of_their_mean_size": 52.4}, "RPBE against r²SCAN+rVV10": {"on_each_member's_sign": {"agree": 2, "disagree": 0}, "on_each_pair's_order": {"agree": 1, "disagree": 0}, "mean_difference": -0.035, "mean_absolute_difference_as_percent_of_the_mean_size": 4.0, "mean_absolute_difference_in_changes_between_members_as_percent_of_their_mean_size": 42.9}}}, {"quantity": "the largest rise on the whole way from the reactants to the products, any desorption included, in eV", "methods_and_checks": [{"for": ["at the two atoms of the upper terrace's last dimer (bare Si and bare Si)"], "about": "Plane-wave PAW DFT on slabs in the DFT code, with no zero-point terms. A learned potential proposed the structures, r²SCAN+rVV10 converged them, and any other method is a single point on those. This sort of step missed our check against measurements. Against 3 measured activation energies of hydrides' and HCl's sticking on Si(001) and Ge(001), with zero-point terms added and the lowest of our mechanisms for each, r²SCAN+rVV10 was off by 0.33 eV on average (98% of their mean size), and too low in each. On the same structures the error was 0.26 eV (77%) in HSE06-D3(BJ), 0.21 eV (62%) in rev-vdW-DF2, 0.19 eV (57%) in RPBE. An apparent activation energy of sticking is only a rough measure of the saddle's energy from the gas. RPBE has no dispersion term, so can put a state that dispersion binds, as it does a large adsorbed molecule, far too high. The methods' agreement is therefore also counted without it. A value “on a cluster” is a hybrid's on the slab, corrected to the named method on a cluster that is cut from it, and so isn't independent of that hybrid's."}, {"for": ["at two neighbouring rebonded atoms at a step's foot (bare Si and bare Si)"], "about": "Plane-wave PAW DFT on slabs in the DFT code, with no zero-point terms. A learned potential proposed the structures, r²SCAN+rVV10 converged them, and any other method is a single point on those. This sort of step missed our check against measurements. Against 3 measured activation energies of hydrides' and HCl's sticking on Si(001) and Ge(001), with zero-point terms added and the lowest of our mechanisms for each, r²SCAN+rVV10 was off by 0.33 eV on average (98% of their mean size), and too low in each. On the same structures the error was 0.26 eV (77%) in HSE06-D3(BJ), 0.21 eV (62%) in rev-vdW-DF2, 0.19 eV (57%) in RPBE. An apparent activation energy of sticking is only a rough measure of the saddle's energy from the gas. RPBE has no dispersion term, so can put a state that dispersion binds, as it does a large adsorbed molecule, far too high. The methods' agreement is therefore also counted without it."}], "members": [{"member": "at the two atoms of the upper terrace's last dimer (bare Si and bare Si)", "note": "Its own record lists a doubt. In one of its states a bare dimer is flat, and the methods disagree on what that costs.", "r²SCAN+rVV10": 1.22, "CCSD(T) on a cluster": 1.43, "HSE06-D3(BJ)": 1.25, "rev-vdW-DF2": 1.2, "RPBE": 1.39, "ωB97M-V on a cluster": 1.35}, {"member": "at two neighbouring rebonded atoms at a step's foot (bare Si and bare Si)", "r²SCAN+rVV10": 1.01, "HSE06-D3(BJ)": 0.96, "rev-vdW-DF2": 0.88, "RPBE": 1.11}], "agreement": {"margin": 0.03, "all methods but CCSD(T) on a cluster and RPBE and ωB97M-V on a cluster": {"on_each_member's_sign": {"agree": 2, "disagree": 0}, "on_each_pair's_order": {"agree": 1, "disagree": 0}}, "all methods": {"on_each_member's_sign": {"agree": 2, "disagree": 0}, "on_each_pair's_order": {"agree": 1, "disagree": 0}}, "HSE06-D3(BJ) against r²SCAN+rVV10": {"on_each_member's_sign": {"agree": 2, "disagree": 0}, "on_each_pair's_order": {"agree": 1, "disagree": 0}, "mean_difference": -0.01, "mean_absolute_difference_as_percent_of_the_mean_size": 3.6, "mean_absolute_difference_in_changes_between_members_as_percent_of_their_mean_size": 38.1}, "rev-vdW-DF2 against r²SCAN+rVV10": {"on_each_member's_sign": {"agree": 2, "disagree": 0}, "on_each_pair's_order": {"agree": 1, "disagree": 0}, "mean_difference": -0.075, "mean_absolute_difference_as_percent_of_the_mean_size": 6.7, "mean_absolute_difference_in_changes_between_members_as_percent_of_their_mean_size": 52.4}, "RPBE against r²SCAN+rVV10": {"on_each_member's_sign": {"agree": 2, "disagree": 0}, "on_each_pair's_order": {"agree": 1, "disagree": 0}, "mean_difference": 0.135, "mean_absolute_difference_as_percent_of_the_mean_size": 12.1, "mean_absolute_difference_in_changes_between_members_as_percent_of_their_mean_size": 33.3}}}, {"quantity": "the saddle's energy from the gas, in eV", "methods_and_checks": [{"for": ["at the two atoms of the upper terrace's last dimer (bare Si and bare Si)"], "about": "Plane-wave PAW DFT on slabs in the DFT code, with no zero-point terms. A learned potential proposed the structures, r²SCAN+rVV10 converged them, and any other method is a single point on those. This sort of step missed our check against measurements. Against 3 measured activation energies of hydrides' and HCl's sticking on Si(001) and Ge(001), with zero-point terms added and the lowest of our mechanisms for each, r²SCAN+rVV10 was off by 0.33 eV on average (98% of their mean size), and too low in each. On the same structures the error was 0.26 eV (77%) in HSE06-D3(BJ), 0.21 eV (62%) in rev-vdW-DF2, 0.19 eV (57%) in RPBE. An apparent activation energy of sticking is only a rough measure of the saddle's energy from the gas. RPBE has no dispersion term, so can put a state that dispersion binds, as it does a large adsorbed molecule, far too high. The methods' agreement is therefore also counted without it. A value “on a cluster” is a hybrid's on the slab, corrected to the named method on a cluster that is cut from it, and so isn't independent of that hybrid's."}, {"for": ["at two neighbouring rebonded atoms at a step's foot (bare Si and bare Si)"], "about": "Plane-wave PAW DFT on slabs in the DFT code, with no zero-point terms. A learned potential proposed the structures, r²SCAN+rVV10 converged them, and any other method is a single point on those. This sort of step missed our check against measurements. Against 3 measured activation energies of hydrides' and HCl's sticking on Si(001) and Ge(001), with zero-point terms added and the lowest of our mechanisms for each, r²SCAN+rVV10 was off by 0.33 eV on average (98% of their mean size), and too low in each. On the same structures the error was 0.26 eV (77%) in HSE06-D3(BJ), 0.21 eV (62%) in rev-vdW-DF2, 0.19 eV (57%) in RPBE. An apparent activation energy of sticking is only a rough measure of the saddle's energy from the gas. RPBE has no dispersion term, so can put a state that dispersion binds, as it does a large adsorbed molecule, far too high. The methods' agreement is therefore also counted without it."}], "members": [{"member": "at the two atoms of the upper terrace's last dimer (bare Si and bare Si)", "note": "Its own record lists a doubt. In one of its states a bare dimer is flat, and the methods disagree on what that costs.", "r²SCAN+rVV10": 0.89, "CCSD(T) on a cluster": 1.2, "HSE06-D3(BJ)": 0.81, "rev-vdW-DF2": 0.86, "RPBE": 1.39, "ωB97M-V on a cluster": 0.93}, {"member": "at two neighbouring rebonded atoms at a step's foot (bare Si and bare Si)", "r²SCAN+rVV10": 0.7, "HSE06-D3(BJ)": 0.52, "rev-vdW-DF2": 0.56, "RPBE": 1.11}], "agreement": {"margin": 0.03, "all methods but CCSD(T) on a cluster and RPBE and ωB97M-V on a cluster": {"on_each_member's_sign": {"agree": 2, "disagree": 0}, "on_each_pair's_order": {"agree": 1, "disagree": 0}}, "all methods": {"on_each_member's_sign": {"agree": 2, "disagree": 0}, "on_each_pair's_order": {"agree": 1, "disagree": 0}}, "HSE06-D3(BJ) against r²SCAN+rVV10": {"on_each_member's_sign": {"agree": 2, "disagree": 0}, "on_each_pair's_order": {"agree": 1, "disagree": 0}, "mean_difference": -0.13, "mean_absolute_difference_as_percent_of_the_mean_size": 16.4, "mean_absolute_difference_in_changes_between_members_as_percent_of_their_mean_size": 52.6}, "rev-vdW-DF2 against r²SCAN+rVV10": {"on_each_member's_sign": {"agree": 2, "disagree": 0}, "on_each_pair's_order": {"agree": 1, "disagree": 0}, "mean_difference": -0.085, "mean_absolute_difference_as_percent_of_the_mean_size": 10.7, "mean_absolute_difference_in_changes_between_members_as_percent_of_their_mean_size": 57.9}, "RPBE against r²SCAN+rVV10": {"on_each_member's_sign": {"agree": 2, "disagree": 0}, "on_each_pair's_order": {"agree": 1, "disagree": 0}, "mean_difference": 0.455, "mean_absolute_difference_as_percent_of_the_mean_size": 57.2, "mean_absolute_difference_in_changes_between_members_as_percent_of_their_mean_size": 47.4}}}, {"quantity": "the adsorption energy, in eV", "methods_and_checks": [{"for": ["at the two atoms of the upper terrace's last dimer (bare Si and bare Si)"], "about": "Plane-wave PAW DFT on slabs in the DFT code, with no zero-point terms. A learned potential proposed the structures, r²SCAN+rVV10 converged them, and any other method is a single point on those. This sort of step missed our check against measurements. Against 3 measured activation energies of hydrides' and HCl's sticking on Si(001) and Ge(001), with zero-point terms added and the lowest of our mechanisms for each, r²SCAN+rVV10 was off by 0.33 eV on average (98% of their mean size), and too low in each. On the same structures the error was 0.26 eV (77%) in HSE06-D3(BJ), 0.21 eV (62%) in rev-vdW-DF2, 0.19 eV (57%) in RPBE. An apparent activation energy of sticking is only a rough measure of the saddle's energy from the gas. RPBE has no dispersion term, so can put a state that dispersion binds, as it does a large adsorbed molecule, far too high. The methods' agreement is therefore also counted without it. A value “on a cluster” is a hybrid's on the slab, corrected to the named method on a cluster that is cut from it, and so isn't independent of that hybrid's."}, {"for": ["at two neighbouring rebonded atoms at a step's foot (bare Si and bare Si)"], "about": "Plane-wave PAW DFT on slabs in the DFT code, with no zero-point terms. A learned potential proposed the structures, r²SCAN+rVV10 converged them, and any other method is a single point on those. This sort of step missed our check against measurements. Against 3 measured activation energies of hydrides' and HCl's sticking on Si(001) and Ge(001), with zero-point terms added and the lowest of our mechanisms for each, r²SCAN+rVV10 was off by 0.33 eV on average (98% of their mean size), and too low in each. On the same structures the error was 0.26 eV (77%) in HSE06-D3(BJ), 0.21 eV (62%) in rev-vdW-DF2, 0.19 eV (57%) in RPBE. An apparent activation energy of sticking is only a rough measure of the saddle's energy from the gas. RPBE has no dispersion term, so can put a state that dispersion binds, as it does a large adsorbed molecule, far too high. The methods' agreement is therefore also counted without it."}], "members": [{"member": "at the two atoms of the upper terrace's last dimer (bare Si and bare Si)", "note": "Its own record lists a doubt. In one of its states a bare dimer is flat, and the methods disagree on what that costs.", "r²SCAN+rVV10": -0.33, "CCSD(T) on a cluster": -0.23, "HSE06-D3(BJ)": -0.44, "rev-vdW-DF2": -0.34, "RPBE": 0.15, "ωB97M-V on a cluster": -0.42}, {"member": "at two neighbouring rebonded atoms at a step's foot (bare Si and bare Si)", "r²SCAN+rVV10": -0.3, "HSE06-D3(BJ)": -0.44, "rev-vdW-DF2": -0.33, "RPBE": 0.18}], "agreement": {"margin": 0.03, "all methods but CCSD(T) on a cluster and RPBE and ωB97M-V on a cluster": {"on_each_member's_sign": {"agree": 2, "disagree": 0}, "on_each_pair's_order": {"agree": 0, "disagree": 0, "too_close_to_tell": 1}}, "all methods": {"on_each_member's_sign": {"agree": 0, "disagree": 2}, "on_each_pair's_order": {"agree": 0, "disagree": 0, "too_close_to_tell": 1}}, "HSE06-D3(BJ) against r²SCAN+rVV10": {"on_each_member's_sign": {"agree": 2, "disagree": 0}, "on_each_pair's_order": {"agree": 0, "disagree": 0, "too_close_to_tell": 1}, "mean_difference": -0.125, "mean_absolute_difference_as_percent_of_the_mean_size": 39.7, "mean_absolute_difference_in_changes_between_members_as_percent_of_their_mean_size": 100.0}, "rev-vdW-DF2 against r²SCAN+rVV10": {"on_each_member's_sign": {"agree": 2, "disagree": 0}, "on_each_pair's_order": {"agree": 0, "disagree": 0, "too_close_to_tell": 1}, "mean_difference": -0.02, "mean_absolute_difference_as_percent_of_the_mean_size": 6.3, "mean_absolute_difference_in_changes_between_members_as_percent_of_their_mean_size": 66.7}, "RPBE against r²SCAN+rVV10": {"on_each_member's_sign": {"agree": 0, "disagree": 2}, "on_each_pair's_order": {"agree": 0, "disagree": 0, "too_close_to_tell": 1}, "mean_difference": 0.48, "mean_absolute_difference_as_percent_of_the_mean_size": 152.4, "mean_absolute_difference_in_changes_between_members_as_percent_of_their_mean_size": 0.0}}}, {"quantity": "the reaction energy, in eV", "methods_and_checks": [{"for": ["at the two atoms of the upper terrace's last dimer (bare Si and bare Si)"], "about": "Plane-wave PAW DFT on slabs in the DFT code, with no zero-point terms. A learned potential proposed the structures, r²SCAN+rVV10 converged them, and any other method is a single point on those. This sort of step missed our check against measurements. Against 3 measured activation energies of hydrides' and HCl's sticking on Si(001) and Ge(001), with zero-point terms added and the lowest of our mechanisms for each, r²SCAN+rVV10 was off by 0.33 eV on average (98% of their mean size), and too low in each. On the same structures the error was 0.26 eV (77%) in HSE06-D3(BJ), 0.21 eV (62%) in rev-vdW-DF2, 0.19 eV (57%) in RPBE. An apparent activation energy of sticking is only a rough measure of the saddle's energy from the gas. RPBE has no dispersion term, so can put a state that dispersion binds, as it does a large adsorbed molecule, far too high. The methods' agreement is therefore also counted without it. A value “on a cluster” is a hybrid's on the slab, corrected to the named method on a cluster that is cut from it, and so isn't independent of that hybrid's."}, {"for": ["at two neighbouring rebonded atoms at a step's foot (bare Si and bare Si)"], "about": "Plane-wave PAW DFT on slabs in the DFT code, with no zero-point terms. A learned potential proposed the structures, r²SCAN+rVV10 converged them, and any other method is a single point on those. This sort of step missed our check against measurements. Against 3 measured activation energies of hydrides' and HCl's sticking on Si(001) and Ge(001), with zero-point terms added and the lowest of our mechanisms for each, r²SCAN+rVV10 was off by 0.33 eV on average (98% of their mean size), and too low in each. On the same structures the error was 0.26 eV (77%) in HSE06-D3(BJ), 0.21 eV (62%) in rev-vdW-DF2, 0.19 eV (57%) in RPBE. An apparent activation energy of sticking is only a rough measure of the saddle's energy from the gas. RPBE has no dispersion term, so can put a state that dispersion binds, as it does a large adsorbed molecule, far too high. The methods' agreement is therefore also counted without it."}], "members": [{"member": "at the two atoms of the upper terrace's last dimer (bare Si and bare Si)", "note": "Its own record lists a doubt. In one of its states a bare dimer is flat, and the methods disagree on what that costs.", "r²SCAN+rVV10": -2.28, "CCSD(T) on a cluster": -2.23, "HSE06-D3(BJ)": -2.4, "rev-vdW-DF2": -2.12, "RPBE": -1.73, "ωB97M-V on a cluster": -2.38}, {"member": "at two neighbouring rebonded atoms at a step's foot (bare Si and bare Si)", "r²SCAN+rVV10": -2.5, "HSE06-D3(BJ)": -2.67, "rev-vdW-DF2": -2.51, "RPBE": -1.99}], "agreement": {"margin": 0.03, "all methods but CCSD(T) on a cluster and RPBE and ωB97M-V on a cluster": {"on_each_member's_sign": {"agree": 2, "disagree": 0}, "on_each_pair's_order": {"agree": 1, "disagree": 0}}, "all methods": {"on_each_member's_sign": {"agree": 2, "disagree": 0}, "on_each_pair's_order": {"agree": 1, "disagree": 0}}, "HSE06-D3(BJ) against r²SCAN+rVV10": {"on_each_member's_sign": {"agree": 2, "disagree": 0}, "on_each_pair's_order": {"agree": 1, "disagree": 0}, "mean_difference": -0.145, "mean_absolute_difference_as_percent_of_the_mean_size": 6.1, "mean_absolute_difference_in_changes_between_members_as_percent_of_their_mean_size": 22.7}, "rev-vdW-DF2 against r²SCAN+rVV10": {"on_each_member's_sign": {"agree": 2, "disagree": 0}, "on_each_pair's_order": {"agree": 1, "disagree": 0}, "mean_difference": 0.075, "mean_absolute_difference_as_percent_of_the_mean_size": 3.6, "mean_absolute_difference_in_changes_between_members_as_percent_of_their_mean_size": 77.3}, "RPBE against r²SCAN+rVV10": {"on_each_member's_sign": {"agree": 2, "disagree": 0}, "on_each_pair's_order": {"agree": 1, "disagree": 0}, "mean_difference": 0.53, "mean_absolute_difference_as_percent_of_the_mean_size": 22.2, "mean_absolute_difference_in_changes_between_members_as_percent_of_their_mean_size": 18.2}}}]}